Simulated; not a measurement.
{"reaction": "Cr(CO)5(PEt3) → Cr(CO)5 + PEt3", "what": "Loss of PEt3 from pentacarbonyl(triethylphosphine)chromium as a neutral molecule, in the gas", "ligands": {"CO": "carbonyl", "PEt3": "triethylphosphine"}, "about": "Each species is calculated as one uncharged molecule in vacuum, in its lowest form found, whatever its form in a real solid, liquid or vapour. Molecules are chosen to fill series, and some have never been made.", "series": ["Loss of PEt3 from M(CO)5(PEt3) as a neutral molecule, in the gas", "Loss of L from Cr(CO)5L as a neutral molecule, in the gas"], "method": {"program": "The DFT code, in Gaussian basis sets, with all electrons and scalar relativity (X2C).", "structures": "Shapes, conformers and spins were searched with the learned potential OrbMol-v2. The lowest few of each spin were then relaxed in PBE0-D3(BJ), which also gave the harmonic vibrations. That used x2c-TZVPPall on C and H, and the energies' basis on other atoms.", "energies": "Single points on those structures, each with a search for lower electronic states, in x2c-TZVPPall (quadruple zeta from K on) with added diffuse functions, and with no counterpoise correction. Open shells are unrestricted, and so is a singlet where that lowers it. Each species has the spin that is lowest in ωB97M-V, which is the main method. ωB97M(2) is a double hybrid. Its second-order term can fail badly for a partly filled d shell, above all in the first row.", "CCSD(T)": "On restricted Hartree–Fock orbitals, in x2c-TZVPPall, plus MP2's change on going to x2c-QZVPPall with added diffuse functions. Hf to Hg instead have cc-pwCVTZ-PP and cc-pwCVQZ-PP, with core potentials. The valence is correlated, with any shells just under it, and the rest is frozen. It isn't extrapolated to a complete basis.", "thermal_terms": "An ideal gas at 1 bar, of rigid rotors with PBE0-D3(BJ)'s unscaled harmonic vibrations. The entropy of modes under about 100 cm⁻¹ is damped by Grimme's formula. Only one conformer counts, so entropies and free energies of floppy molecules are rough. All the methods share these terms, and the spin–orbit shift.", "charges_and_bond_orders": "Intrinsic charges and spin populations come from the DFT code's own form of intrinsic atomic orbitals, and bond orders are Wiberg–Mayer indices in similar orbitals.", "spin_orbit_coupling": "Only degenerate radicals' first-order lowering is counted, from their PBE0 orbitals, or for a free atom from the DFT code's built-in PBE atom."}, "check_against_measurements": "On 25 measured binding enthalpies of neutral ligands (mostly CO on transition metals, and amines and ethers on group 13), ωB97M-V is off by a mean of 13 kJ/mol (12%), and misses the marks that were set beforehand. Its changes between like molecules are 52% off, and 23 of the 27 clear ones have the right sign. The other methods' mean errors are PBE0-D3(BJ) 14% (a miss), r²SCAN-D4 17% (a miss), ωB97M(2) 27% (a miss), CCSD(T) 9.9% on 18. CCSD(T)'s leaves out 2 cases with a free Cu atom or opposed spins, withheld by a rule made after this check showed that such values can be far off.", "check_of_the_search": "Of 139 random reactions that were searched again, with 2.5 times the effort and other random starts, 0 of 263 species and 2 of 32 saddles came out over 4 kJ/mol lower. The largest fall in a barrier was 41 kJ/mol (13%). The reaction enthalpies moved by a mean of 0.1 kJ/mol (0.04%). That leaves out 1 whose repeat hadn't ended.", "doubts": ["Some of these results are doubtful; see the notes after them."], "products_less_reactants": {"enthalpy_at_298_K_kJ_per_mol": {"ωB97M-V": 202.4, "PBE0-D3(BJ)": 221.8, "r²SCAN-D4": 217.5, "ωB97M(2)": 238.6, "CCSD(T)": 224.3}, "agreement": "The 5 values agree on its sign. They span 36 kJ/mol, or 18% of ωB97M-V's.", "its_parts_kJ_per_mol": {"ωB97M-V electronic energy": 211.9, "spin–orbit shift": 0.0, "PBE0-D3(BJ) zero-point energy": -10.5, "heating to 298 K": 1.0}, "PBE0-D3(BJ)_entropy_at_298_K_J_per_mol_K": 198, "ωB97M-V_Gibbs_energy_at_1_bar_kJ_per_mol": {"298 K": 143, "500 K": 102, "700 K": 62}, "D3(BJ)_dispersion's_part_of_PBE0's_value_kJ_per_mol": 46.1}, "the_broken_bond_in_PBE0-D3(BJ)": {"ligand": "PEt3", "distances_Å": {"Cr–P": 2.353}, "bond_order": 0.45, "relaxed_force_constant_N_per_m": 142, "ligand's_intrinsic_charge_e": 0.35, "ligand's_Bader_charge_e": 0.24, "electronic_energy_to_part_the_unrelaxed_fragments_kJ_per_mol": 239, "their_relaxation_afterwards_kJ_per_mol": {"the rest": -4, "the ligand": -5}}, "ceilings_on_the_rate": {"method": "A rough ceiling, as no path was searched: the equilibrium constant, times the rate at which the two products would rejoin if every collision of hard spheres 5 Å across did so, and at most kT/h. A barrier to rejoining, a change of spin or the need to line up makes the real rate lower, perhaps by powers of ten. It's the forward rate alone, in the high-pressure limit, so a small molecule at a reactor's pressure can be far slower, and a surface far faster. The rates aren't checked against measurements, and an error of 10 kJ/mol changes one 8-fold at 300 °C. The methods share their entropies, whose error can be tenfold too, and isn't in the spread.", "200 °C": {"log10_of_the_rate_per_s": {"ωB97M-V": -2.2, "PBE0-D3(BJ)": -4.4, "r²SCAN-D4": -3.9, "ωB97M(2)": -6.2, "CCSD(T)": -4.6}, "spread_across_methods_in_powers_of_ten": 4.0, "in_ωB97M-V": {"set_by": "the products' parting", "ΔH_kJ_per_mol": 201, "log10_of_the_prefactor_of_exp(−ΔH/RT)_per_s": 19.9}}, "300 °C": {"log10_of_the_rate_per_s": {"ωB97M-V": 1.7, "PBE0-D3(BJ)": -0.1, "r²SCAN-D4": 0.3, "ωB97M(2)": -1.6, "CCSD(T)": -0.3}, "spread_across_methods_in_powers_of_ten": 3.3, "in_ωB97M-V": {"set_by": "the products' parting", "ΔH_kJ_per_mol": 199, "log10_of_the_prefactor_of_exp(−ΔH/RT)_per_s": 19.8}}, "400 °C": {"log10_of_the_rate_per_s": {"ωB97M-V": 4.4, "PBE0-D3(BJ)": 2.9, "r²SCAN-D4": 3.2, "ωB97M(2)": 1.6, "CCSD(T)": 2.7}, "spread_across_methods_in_powers_of_ten": 2.8, "in_ωB97M-V": {"set_by": "the products' parting", "ΔH_kJ_per_mol": 198, "log10_of_the_prefactor_of_exp(−ΔH/RT)_per_s": 19.7}}}, "species": [{"species": "Cr(CO)5(PEt3)", "name": "pentacarbonyl(triethylphosphine)chromium", "formula": "C11H15CrO5P", "spin": "singlet", "spins_tried": ["singlet", "triplet", "quintet"], "starts_relaxed": {"by the learned potential": 46, "by DFT, until clearly higher": 4}, "in_PBE0-D3(BJ)": {"bonds_to_the_centre": [{"ligand": "CO", "count": 4, "distances_Å": {"Cr–C": 1.873}, "bond_order": 0.81, "relaxed_force_constant_N_per_m": 260, "ligand's_intrinsic_charge_e": -0.13}, {"ligand": "CO", "count": 1, "distances_Å": {"Cr–C": 1.85}, "bond_order": 0.89, "relaxed_force_constant_N_per_m": 288, "ligand's_intrinsic_charge_e": -0.1}, {"ligand": "PEt3", "count": 1, "distances_Å": {"Cr–P": 2.353}, "bond_order": 0.45, "relaxed_force_constant_N_per_m": 142, "ligand's_intrinsic_charge_e": 0.35}], "angles_degrees": {"C–Cr–C": [89, 90, 91, 179], "C–Cr–P": [89, 90, 179]}, "centre's_charge_e": {"intrinsic": 0.26, "Bader": 1.09}, "dipole_moment_D": 5.97, "highest_filled_level_eV": -6.46, "orbital_gap_eV": 5.63, "zero_point_energy_kJ_per_mol": 645.0, "entropy_at_298_K_J_per_mol_K": 642, "strongest_harmonic_infrared_bands_[cm⁻¹,km/mol]": [[704, 157], [731, 395], [2047, 3567], [2063, 935], [2158, 276]], "atoms_Å": "Cr 0.000 0.000 0.000; C 1.734 0.307 0.638; O 2.797 0.496 1.017; C 0.396 -1.817 -0.225; O 0.644 -2.924 -0.372; C -1.749 -0.285 -0.607; O -2.817 -0.443 -0.983; C 0.563 0.346 -1.728; O 0.915 0.558 -2.795; C -0.427 1.808 0.242; O -0.697 2.910 0.377; C 0.409 1.727 3.605; C -0.873 0.960 3.329; P -0.669 -0.475 2.205; C -2.293 -1.300 2.411; C -2.369 -2.693 1.809; C 0.491 -1.571 3.110; C 0.125 -1.922 4.542; H 1.149 1.104 4.110; H 0.861 2.101 2.687; H 0.208 2.586 4.247; H -1.318 0.601 4.261; H -1.615 1.612 2.858; H -3.031 -0.642 1.945; H -2.528 -1.327 3.479; H -1.665 -3.377 2.287; H -3.369 -3.109 1.935; H -2.149 -2.684 0.742; H 1.466 -1.080 3.067; H 0.592 -2.473 2.502; H -0.829 -2.448 4.600; H 0.057 -1.035 5.173; H 0.884 -2.575 4.977"}}, {"species": "Cr(CO)5", "name": "pentacarbonylchromium", "formula": "C5CrO5", "spin": "singlet", "spins_tried": ["singlet", "triplet", "quintet"], "starts_relaxed": {"by the learned potential": 40, "by DFT, until clearly higher": 3}, "in_PBE0-D3(BJ)": {"bonds_to_the_centre": [{"ligand": "CO", "count": 4, "distances_Å": {"Cr–C": 1.893}, "bond_order": 0.79, "relaxed_force_constant_N_per_m": 225, "ligand's_intrinsic_charge_e": -0.07}, {"ligand": "CO", "count": 1, "distances_Å": {"Cr–C": 1.82}, "bond_order": 1.06, "relaxed_force_constant_N_per_m": 303, "ligand's_intrinsic_charge_e": -0.09}], "angles_degrees": {"C–Cr–C": [90, 179]}, "centre's_charge_e": {"intrinsic": 0.38, "Bader": 1.15}, "dipole_moment_D": 2.3, "highest_filled_level_eV": -7.08, "orbital_gap_eV": 3.7, "zero_point_energy_kJ_per_mol": 112.5, "entropy_at_298_K_J_per_mol_K": 430, "strongest_harmonic_infrared_bands_[cm⁻¹,km/mol]": [[463, 109], [682, 174], [701, 89], [2059, 860], [2081, 4323]], "atoms_Å": "Cr 0.000 0.000 0.000; C 1.654 0.601 -0.699; O 2.616 0.977 -1.177; C -0.803 0.420 -1.579; O -1.307 0.685 -2.572; C -1.668 -0.594 0.671; O -2.698 -0.934 1.015; C -0.367 1.746 0.633; O -0.617 2.809 0.955; C 0.353 -1.739 -0.661; O 0.535 -2.766 -1.116"}}, {"species": "PEt3", "name": "triethylphosphine", "formula": "C6H15P", "smiles": "CCP(CC)CC", "spin": "singlet"}], "notes_on_the_results": {"doubts": ["The DFT code warned of Cr(CO)5(PEt3) in CCSD(T) (failed full ci check), so that method's value is less sure."]}, "run_times": ["search over shapes, conformers and spins, with the learned potential OrbMol-v2, 3 runs (11 to 33 atoms): 41 to 750 s each on 4 vCPUs (AMD EPYC).", "PBE0-D3(BJ) relaxations and vibrations, in the DFT code (33 atoms): 2,731 s on 16 vCPUs (AMD EPYC).", "single points in four functionals, with PBE0's charges and bond orders, in the DFT code (33 atoms): 482 s on 16 vCPUs (AMD EPYC).", "PBE0-D3(BJ) relaxations and vibrations, in the DFT code, 2 runs (11 to 22 atoms): 71 to 739 s each on 8 vCPUs (AMD EPYC).", "single points in four functionals, with PBE0's charges and bond orders, in the DFT code, 2 runs (11 to 22 atoms): 69 to 358 s each on 8 vCPUs (AMD EPYC).", "CCSD(T) in a triple-zeta basis, and MP2 in a quadruple-zeta one, in the DFT code (33 atoms): 155 s on one H200.", "CCSD(T) in a triple-zeta basis, and MP2 in a quadruple-zeta one, in the DFT code, 2 runs (11 to 22 atoms): 247 to 528 s each on 16 vCPUs (AMD EPYC).", "PBE0-D3(BJ) single points of the two unrelaxed fragments, in the DFT code (11 atoms): 21 s on 16 vCPUs (AMD EPYC)."]}